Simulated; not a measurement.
{"formula": "SrIr2Ge2", "space_group": "I4/mmm", "property": "surface energy and work function", "of": {"face": "(1 0 3)", "termination": "Ir, with Ge at 0.39 Å beneath it as cut"}, "method": {"name": "r²SCAN on a slab", "program": "dft", "known_error": "In our r²SCAN tests, work functions were 0.2 eV too low on average and up to 0.7 (37 faces of 16 crystals), and five elements' mean surface energies within 21% of measurement; compounds' are untested."}, "notes": ["The surface stress is rough: in our test on one face of a metal, it went from 0.8 to 1.9 N/m with the mesh and the thickness.", "The slab is bare and stoichiometric. A learned potential (PET-OMat) chose its cut and starting positions, from which r²SCAN relaxed it. A reconstruction may have been missed, and no other thickness was tried.", "The values leave out spin–orbit coupling."], "structure": {"cell": {"a": 4.2, "c": 10.794}, "sites": [["Sr", "2a", 0, 0, 0], ["Ir", "4d", 0, 0.5, 0.25], ["Ge", "4e", 0, 0, 0.3687]], "relaxed_in": "r²SCAN", "starting_structure": "a calculated one from the Materials Project", "slab": {"atoms": 30, "thickness_A": 16.4, "surface_cell": {"a": 4.2, "b": 8.56, "gamma": 104.2}}}, "values": {"surface_energy_J_per_m2": 1.19, "work_function_eV": 3.94, "tensile_surface_stress_averaged_over_directions_N_per_m": -0.4, "outer_atoms_move_out_from_slab_middle_A": {"Ir": -0.38}}, "ground_state": {"method": "r²SCAN", "program": "dft", "energy_above_hull_meV_per_atom": 0, "magnetic_order": "none"}, "notes_on_the_results": {"notes": ["The cut breaks 17.2 Sr–Ir (3.42 Å), 11.5 Sr–Ge (3.29 Å), 5.7 Ir–Ge (2.46 Å), 5.7 Ir–Ir (2.97 Å) and 2.9 Ge–Ge (2.83 Å) bonds per nm², for the two new faces together."]}, "run_times": {"this_property": ["The learned potential PET-OMat, first guess at the structure, which DFT may not use (5 atoms): 10 s on 4 vCPUs (Intel Xeon).", "The learned potential PET-OMat, screening and relaxations of candidate slabs, 3 runs (at most 112 atoms): from 33 s (1 face) to 88 s (12 faces) on 16 vCPUs (AMD EPYC), summing to 2.7 min.", "r²SCAN relaxation in a fixed cell, 4 runs (cell with vacuum): from 29 s (30 atoms, 49 k-points, 4 steps) to 88 s (40 atoms, 30 k-points, 5 steps) on 16 vCPUs (AMD EPYC), summing to 3.6 min.", "r²SCAN single point, 4 runs: from 56 s (5 atoms, 2,873 k-points) to 2.8 min (10 atoms, 1,300 k-points) on 4 vCPUs (AMD EPYC), summing to 6.8 min.", "r²SCAN single point, 4 runs: from 33 s (10 atoms, 1,071 k-points) to 77 s (30 atoms, 91 k-points, cell with vacuum) on 16 vCPUs (AMD EPYC), summing to 3.5 min.", "Together these used 3.1 vCPU-hours.", "These runs were for 4 cuts of its faces together."]}}